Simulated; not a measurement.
{"defect": "a vacancy of O", "passivant": "2 F", "place": "1.6 Å into the amorphous InGaZnO₄ from interface 2, amorphous InGaZnO₄ over amorphous Al₂O₃", "stack": "amorphous Al₂O₃ on amorphous InGaZnO₄", "series": ["the passivants of one O vacancy (at O109, a vacancy of O) in a stack of amorphous Al₂O₃ on amorphous InGaZnO₄, by the passivant", "2 F at the O vacancy of amorphous InGaZnO₄ in a stack of amorphous Al₂O₃ on amorphous InGaZnO₄, by its depth at interface 2, amorphous InGaZnO₄ over amorphous Al₂O₃"], "model": "The clean cell has 270 atoms and is 11.0 × 11.0 Å in the plane. It repeats 14 Å of amorphous InGaZnO₄ and 11 Å of amorphous Al₂O₃, with no vacuum. The periodic stack has 14 Å of amorphous InGaZnO₄ and 11 Å of amorphous Al₂O₃, with two abrupt interfaces and no hydrogen. Both glasses were melted and quenched together, with walls to keep their cations from mixing, on the learned potential NEP89, and then annealed on the learned potential PET-MAD, while a restraint kept the layers from polarising along the normal. This one was chosen from 8 that r²SCAN relaxed, by their energies, gaps, built-in fields and odd coordinations. r²SCAN aged it by keeping whichever of 630 local disturbances lowered it, and relaxed its atoms and its period at a fixed area. The disorder of so small a cell leaves a built-in field of about 0.4 V/nm in the amorphous InGaZnO₄, in r²SCAN. It is one model of many possible local structures.", "method": "Plane-wave PAW DFT in our DFT code, with waves that fade out about a cutoff of 510 eV and end at 561, the one k-point (¼, ¼, ¼) and 0.01 eV of Gaussian smearing. The meta-GGA r²SCAN and the screened hybrid HSE06 each relaxed all the atoms, at a fixed lattice. The learned potential PET-MAD, which knows no charge, relaxed 50 starts of the bare defect and 60 with the passivant, and proposed their forms. Rough neutral single points, and then the relaxed states' orbitals, suggested which charges could be stable with the Fermi level between about -0.1 and 2.9 eV on HSE06's scale below. No charge past ±4 was tried, nor past ±2 in a cell that differs from the clean one only by an O atom or an added H. r²SCAN relaxed the likeliest forms, and any that were built by rule, with the charge +2, +1 or 0 when bare and +2, +1 or 0 with the passivant. In each charge that the bare defect or the passivated one held, it also relaxed any new form among the lowest two that another learned potential found from those forms and 32 or more distortions. For the bare and the passivated defect that search had two rounds, whose starts and forms are counted together, repeats included. The second had more and other distortions, and handed up to twice as many forms to r²SCAN. In the end, in the model of the images, one Gaussian and its dipole were replaced, unless that gave a lower energy, by three Gaussian charges of either sign, at the defect's centre and 4 Å above and below it, which add up to its own and are fitted to the far atoms' potential. The forms were then ranked again. HSE06 relaxed the lowest of them, and further starts. Each charge's lowest state was then solved again with a free spin and a search for lower electronic states. A charge counts only if it stays at the defect, and its periodic images are removed by this study's own solution of Komsa and Pasquarello's model for layered dielectrics. The single points are only of the charges that HSE06 holds. So small a cell can't show a shallow level. A layer's band edges are calculated apart, in the same functional on a k-mesh, and lined up by the potential at its inner atoms. They are the bulk material's, and lack a thin layer's confinement, though a monolayer's are those of the lone sheet. A crystal's have r²SCAN's shift from spin–orbit coupling, which nothing else has, and a glass's lie in the tails of its bands. No energy has vibrations or temperature.", "known_errors": "Against 10 measured activation energies of H₂'s reaction with dangling bonds and of the H's loss, with zero-point terms, HSE06 was 0.35 eV off on average (16% of their size). That missed our marks, but beat predicting no change between like cases. The others' mean misses were: HISS 0.36 eV (17%), r²SCAN 0.39 eV (18%). At the Si and Ge of a channel, its barriers counted from H₂ in the gas were on average 0.33 eV too low (21%), and its energies to free an H atom 0.48 eV too high (18%). Some of the measured barriers count from H₂ dissolved in the oxide, which could move that first error by 0.1 eV (6%) either way. Those are all in Si, SiGe, SiC or SiO₂, and no other material's, passivant's or step's energy was checked. r²SCAN's anharmonic X–H stretches were on average 2.6% from 12 measured ones, some of them on free surfaces. That failed our check, as it did no better between like cases than predicting no change. Against 10 measured levels of dangling bonds at Si and SiC under SiO₂, HSE06 was 0.58 eV off on average (28% of the gap). That failed our check, as it did no better between like cases than predicting no change. On Si its +1/0 levels were on average 0.31 eV too low (28%), and its 0/−1 levels 0.13 eV too high (12%). On SiC those of a C adatom over a second-layer C, which may not be the measured centre, were 2.01 eV too high (62%). Against 46 measured levels of main-group defects in bulk crystals, placed in the middle of such stacks' channels, HSE06 gave a value for 43, and was 0.13 eV off on average (7% of the gap). That missed our marks, but beat predicting no change between like cases. Against 24 measured levels of transition metals placed likewise, HSE06 was 0.18 eV off on average (13% of the gap). That passed our check. Against 9 measured levels in insulators, which are less surely assigned, HSE06 gave a value for 7, and was 0.54 eV off on average (8% of the insulator's calculated gap), mostly too low. That missed our marks, but beat predicting no change between like cases. Against 36 measured valence offsets at insulators, HSE06 was 0.73 eV off on average (36% of their size), mostly too low. That missed our marks, but beat predicting no change between like cases. HSE06's isotropic hyperfine couplings were a median of 22% from 9 measured ones. That missed our marks, but beat predicting no change between like cases. This stack's HSE06 barrier for holes from amorphous InGaZnO₄ into amorphous Al₂O₃, as a mean over its interfaces, is 1.21 eV (127%) under one laboratory's measurement, and has the opposite sign, so which side's band edge is the higher is probably wrong here. A 4×4 k-mesh moved r²SCAN's formation energies of seven defects by up to 0.03 eV (about 1%) in a stack on Si that is 12 Å wide, and a Si vacancy's by 0.18 eV (about 5%) in one of 11 Å. The search for forms had one round unless the method says two, and it can miss a lower one, above all in a glass. After one round, a harder search put some charge over 0.1 eV lower in r²SCAN in 18 of 70 random defects, by 0.55 eV on average (19% of those formation energies) and up to 1.3. After two, a third round did so in 8 of 50 others, by 0.47 eV on average (23% of those formation energies) and up to 1.0. A state with fewer than two unpaired electrons had our DFT code's light search for lower electronic states, and its standard one lowered none of 180 such states. In 139 defects, VASP's r²SCAN levels on the same structures differed by 0.02 eV on average (0.8% of the first layer's HSE06 gap). In 73 cases drawn at random, a wider search from another seed found a passivated form over 0.1 eV lower in r²SCAN for 21, by up to 3.44 eV (74% of its binding energy). In 69 cases, VASP's r²SCAN binding energy on the same structures differed by 0.03 eV on average (0.5%).", "notes": ["The lone interstitial: In HSE06's charge −1 it brings the new bonds Ga6–O258, In21–O75, In23–O237, In30–O237, In33–F271, In36–F271, Zn41–O237, Zn54–O75, Zn56–O224, Zn56–F271 and O82–Al176. Charge +1 is lower in part of the gap, with holes in a new bond between two of the stack's anions beside the F. At the valence edge only the ion is used, since such a glass can trap holes in that way by itself. In HSE06's charge −1 the stack has rebonded well beyond the defect, and an atom over 5 Å away has moved by over 1 Å. Its energy and levels include that rearrangement.", "In HSE06 the valence band of amorphous Al₂O₃ reaches into the gap of amorphous InGaZnO₄, to 0.12 eV, so a level or a Fermi level under that lies in that band.", "Bare: In HSE06's charge +2 and +1 the stack has rebonded well beyond the defect, and an atom over 5 Å away has moved by over 1 Å. Its energy and levels include that rearrangement.", "Bare: No vacancy was annealed. An ionic glass can close up around an ionised one, so charge +2 may reach lower forms, which would raise its levels. In two bulk cells of amorphous IGZO, anneals gained 0.5 to 0.9 eV, though much of that may have been the glass's own ageing.", "Bare: A level within about 1 eV of an edge of amorphous InGaZnO₄ may be that of a carrier which the glass traps by itself, beside the defect.", "Bare: At a level outside the gap of amorphous InGaZnO₄, one of the two charges would in time give its carrier to those bands. It stays at the defect here, since this thin cell's gap is wider or its own atoms hold it.", "With the passivant: Other charges were tried only in r²SCAN, which gave none that HSE06 took up. This cell can't show a shallow level.", "With the passivant: In charge 0 it lies 2.6 Å into the amorphous InGaZnO₄ from interface 2, amorphous InGaZnO₄ over amorphous Al₂O₃."], "conventions": "Edges, levels and orbitals count from each functional's own valence edge of amorphous InGaZnO₄, where that layer comes nearest to the bare defect, though a lone interstitial inside that layer counts from the edge at its own place. A built-in field makes that edge vary with depth, which moves any energy that changes the charge. A binding energy is what it takes to remove the passivant, and a reaction energy is negative where passivation gives energy off. An energy at an edge or at mid-gap has the Fermi level there in amorphous InGaZnO₄, and each defect in its lowest held charge. Atoms keep their numbers in the clean stack, added ones follow those, and z runs across the layers. Each near atom is at its periodic image nearest the defect, so a bond may cross the cell's edge. An IAO charge is an atom's charge in our DFT code's intrinsic atomic orbitals.", "band_edges_eV": {"HSE06": {"amorphous InGaZnO₄": {"valence": 0.0, "conduction": 2.62}, "amorphous Al₂O₃": {"valence": 0.12, "conduction": 5.55}}, "HISS": {"amorphous InGaZnO₄": {"valence": 0.0, "conduction": 3.55}, "amorphous Al₂O₃": {"valence": 0.05, "conduction": 6.55}}, "TASK": {"amorphous InGaZnO₄": {"valence": 0.0, "conduction": 2.47}, "amorphous Al₂O₃": {"valence": 0.01, "conduction": 6.13}}, "r²SCAN": {"amorphous InGaZnO₄": {"valence": 0.0, "conduction": 1.51}, "amorphous Al₂O₃": {"valence": 0.08, "conduction": 4.46}}}, "binding_energy_eV": {"against 2 free F atoms": {"with both in charge 0": {"HSE06": 8.61, "HISS": 8.94, "r²SCAN": 9.34}, "at the valence edge": {"HSE06": 3.35, "HISS": 2.46, "r²SCAN": 5.89}, "at mid-gap": {"HSE06": 5.97, "HISS": 6.01, "r²SCAN": 7.4}, "at the conduction edge": {"HSE06": 8.6, "HISS": 8.94, "r²SCAN": 8.91}}}, "reaction_energy_at_mid-gap_eV": {"exchanging atoms with F₂ molecules": {"HSE06": -4.42, "HISS": -4.72, "r²SCAN": -5.69}, "from 2 HF, giving off H₂": {"HSE06": 1.39, "HISS": 1.36, "r²SCAN": -0.05}}, "effect on the gap of amorphous InGaZnO₄": {"bare, it has the charge +2 across the gap, as a fixed charge or an ionised donor; with the passivant, it is neutral across the gap": ["HSE06", "r²SCAN"], "bare, it has a deep level in the gap; with the passivant, it is neutral across the gap": ["HISS"]}, "lowest_held_charges_as_the_Fermi_level_rises_through_that_gap": {"bare": {"HSE06": ["+2"], "HISS": ["+2", "0"], "TASK": ["+2", "0"], "r²SCAN": ["+2"]}, "passivated": {"HSE06": ["0"], "HISS": ["0"], "r²SCAN": ["0"]}}, "charge_transition_levels_eV": {"bare": {"+2/+1, which are never the lowest together in HSE06": {"HSE06": 3.13, "HISS": 3.78, "TASK": 2.35, "r²SCAN": 2.14}, "+2/0": {"HSE06": 2.63, "HISS": 3.24, "TASK": 1.95, "r²SCAN": 1.73}, "+1/0, which are never the lowest together in HSE06": {"HSE06": 2.13, "HISS": 2.7, "TASK": 1.55, "r²SCAN": 1.31}}, "passivated": "No deep level was found."}, "agreement_of_the_functionals": {"spread_of_the_binding_energy_at_mid-gap": "1.43 eV, or 24% of HSE06's binding energy", "all_give_the_reaction_with_the_elements_one_sign": true, "all_give_one_effect_on_the_gap": false}, "bare_at_mid-gap_in_HSE06": [{"charge": "+2", "net_spin_moment_mu_B": 0, "atoms": [{"atom": "Zn49", "bonds_angstrom": {"O63": 1.955, "O80": 1.967, "O256": 1.97, "O94": 2.061}, "bond_angles_degrees": [81.4, 86.6, 104.0, 110.4, 126.7, 143.9], "iao_charge": 1.53, "iao_charge_in_the_clean_stack": 1.53}, {"atom": "Zn55", "bonds_angstrom": {"O120": 1.894, "O136": 1.931, "O65": 1.967, "O116": 1.994}, "bond_angles_degrees": [87.8, 90.1, 102.7, 105.7, 115.0, 154.9], "iao_charge": 1.54, "iao_charge_in_the_clean_stack": 1.53}, {"atom": "In35", "bonds_angstrom": {"O65": 2.056, "O231": 2.069, "O256": 2.099, "O126": 2.104, "O91": 2.209}, "iao_charge": 1.19, "iao_charge_in_the_clean_stack": 1.18}, {"atom": "In32", "bonds_angstrom": {"O257": 2.054, "O209": 2.062, "O256": 2.105, "O135": 2.145, "O80": 2.225}, "iao_charge": 1.25, "iao_charge_in_the_clean_stack": 1.24}, {"atom": "Ga17", "bonds_angstrom": {"O64": 1.811, "O243": 1.839, "O95": 1.839, "O238": 1.946}, "bond_angles_degrees": [90.0, 92.4, 112.4, 114.6, 117.7, 123.4], "iao_charge": 1.05, "iao_charge_in_the_clean_stack": 1.06}, {"atom": "O131", "bonds_angstrom": {"Ga19": 1.864, "Zn45": 1.993, "In22": 2.119, "Zn46": 2.148}, "bond_angles_degrees": [95.5, 96.5, 101.7, 103.7, 124.1, 126.6], "iao_charge": -0.99, "iao_charge_in_the_clean_stack": -0.95}, {"atom": "In22", "bonds_angstrom": {"O203": 2.047, "O231": 2.084, "O131": 2.119, "O64": 2.15, "O77": 2.226}, "iao_charge": 1.23, "iao_charge_in_the_clean_stack": 1.23}, {"atom": "O65", "bonds_angstrom": {"Ga19": 1.832, "Zn55": 1.967, "In35": 2.056}, "bond_angles_degrees": [98.0, 123.9, 126.0], "iao_charge": -0.94, "iao_charge_in_the_clean_stack": -0.95}], "distances_across_the_defect_angstrom": {"Zn49–In32": 3.0, "Zn49–In35": 3.35, "Zn49–Zn55": 3.58, "Zn55–In35": 3.58, "In35–In32": 3.98, "Zn55–In32": 4.4}, "new_bonds_angstrom": {"In21–O72": 2.28, "In39–O117": 2.2, "Zn46–O77": 2.13, "Zn46–O128": 2.13, "Zn46–O131": 2.15, "Zn49–O256": 1.97, "Zn55–O65": 1.97, "Al187–O249": 1.95}, "broken_bonds_angstrom": {"Ga17–O131": 3.16, "In22–O65": 3.6, "In25–O117": 2.76, "In34–O256": 3.85, "In39–O72": 3.09, "Zn46–O65": 3.43, "Zn46–O136": 3.29, "Zn50–O243": 2.63, "O97–Al187": 2.46}, "largest_move_of_a_host_atom_angstrom": {"within 5 Å": 1.4, "beyond": 1.25}, "included_correction_for_periodic_images_eV": 0.34}], "passivated_in_HSE06": [{"charge": "0", "net_spin_moment_mu_B": 0, "atoms": [{"atom": "F271", "bonds_angstrom": {"Zn49": 1.978, "Zn55": 2.111, "In35": 2.383}, "bond_angles_degrees": [100.0, 101.0, 105.1], "iao_charge": -0.64}, {"atom": "F272", "bonds_angstrom": {"Ga17": 2.037, "In35": 2.141}, "bond_angles_degrees": [155.5], "iao_charge": -0.53}, {"atom": "Zn49", "bonds_angstrom": {"O63": 1.954, "F271": 1.978, "O94": 2.004, "O80": 2.099}, "bond_angles_degrees": [78.6, 86.0, 104.9, 109.2, 111.6, 139.1], "iao_charge": 1.55, "iao_charge_in_the_clean_stack": 1.53}, {"atom": "Zn55", "bonds_angstrom": {"O116": 1.941, "O136": 1.956, "O120": 1.968, "F271": 2.111, "O65": 2.242}, "iao_charge": 1.55, "iao_charge_in_the_clean_stack": 1.53}, {"atom": "In35", "bonds_angstrom": {"O231": 2.079, "O126": 2.133, "F272": 2.141, "O256": 2.179, "O65": 2.26, "O91": 2.363, "F271": 2.383}, "iao_charge": 1.22, "iao_charge_in_the_clean_stack": 1.18}, {"atom": "In32", "bonds_angstrom": {"O257": 2.089, "O256": 2.123, "O209": 2.138, "O80": 2.17, "O135": 2.193}, "iao_charge": 1.26, "iao_charge_in_the_clean_stack": 1.24}, {"atom": "In22", "bonds_angstrom": {"O231": 2.03, "O203": 2.058, "O131": 2.117, "O77": 2.263, "O64": 2.318}, "iao_charge": 1.25, "iao_charge_in_the_clean_stack": 1.23}, {"atom": "O65", "bonds_angstrom": {"Ga19": 1.829, "Zn46": 2.012, "Zn55": 2.242, "In35": 2.26}, "bond_angles_degrees": [97.3, 98.3, 98.7, 99.9, 117.5, 136.9], "iao_charge": -1.0, "iao_charge_in_the_clean_stack": -0.95}], "distances_across_the_defect_angstrom": {"Zn49–Zn55": 3.25, "Zn49–In32": 3.27, "Zn49–In35": 3.37, "Zn55–In35": 3.45, "In35–In32": 3.62, "Zn55–In32": 4.36}, "new_bonds_angstrom": {"Ga17–F272": 2.04, "In35–F271": 2.38, "In35–F272": 2.14, "In39–O117": 2.36, "Zn49–F271": 1.98, "Zn55–O65": 2.24, "Zn55–F271": 2.11}, "broken_bonds_angstrom": {"In22–O65": 3.23, "In39–O72": 3.19}, "largest_move_of_a_host_atom_angstrom": {"within 5 Å": 0.67, "beyond": 0.55}, "included_correction_for_periodic_images_eV": 0.0, "near_atoms_angstrom": {"In35": [0.47, -0.38, 0.86], "F271": [-0.6, -0.55, -1.26], "O126": [-1.27, 0.84, 0.98], "O65": [1.45, 1.02, -0.62], "Zn55": [-0.27, 1.4, -1.99], "O256": [0.3, -2.51, 0.4], "Zn49": [-2.51, -0.58, -0.72], "F272": [1.18, 1.06, 2.27], "O231": [2.38, -1.04, 1.33], "O91": [-0.83, -1.41, 2.54], "Ga19": [1.76, 2.74, -0.07], "O116": [-0.92, 2.96, -1.04], "In32": [-0.4, -2.94, -1.56], "O238": [0.59, 3.35, 1.23], "Zn46": [2.89, 0.9, -2.02], "O63": [-3.58, -0.63, 0.91], "O136": [1.27, 1.55, -3.19], "O80": [-2.53, -2.54, -1.45], "O120": [-1.77, 1.24, -3.26], "In22": [3.57, 0.55, 1.78], "O135": [1.74, -3.18, -1.99], "O131": [3.13, 2.53, 1.15], "O209": [-1.11, -2.31, -3.48], "O94": [-3.66, -0.38, -2.35], "Ga17": [1.8, 2.9, 2.89], "O263": [0.36, 0.06, 4.76], "O77": [4.87, 0.24, -0.05], "O95": [0.23, 2.92, 3.98], "O257": [-0.1, -4.99, -1.31], "O64": [3.15, 1.83, 3.66], "O203": [4.9, -0.3, 3.1]}}], "higher_forms_with_the_passivant": {"charge 0": {"r²SCAN": [{"eV_higher": 0.33, "net_spin_moment_mu_B": 0, "new_bonds_angstrom": {"In24–F272": 2.25, "In29–F272": 2.21, "In35–F271": 2.29, "In39–O110": 2.29, "Zn44–O104": 2.28, "Zn49–F271": 1.96, "Zn55–O65": 2.25, "Zn55–F271": 2.13, "O82–Al176": 2.17}, "broken_bonds_angstrom": {"In22–O65": 3.17, "O82–Al149": 2.62}}, {"eV_higher": 0.39, "net_spin_moment_mu_B": 0, "new_bonds_angstrom": {"In32–F272": 2.17, "In35–F271": 2.15, "Zn49–F271": 1.9, "Zn55–F271": 2.14, "Zn55–F272": 2.1, "Zn60–O126": 2.19}}, {"eV_higher": 1.01, "net_spin_moment_mu_B": 0, "new_bonds_angstrom": {"In32–F271": 2.27, "In35–F271": 2.38, "In35–F272": 2.17, "In37–O218": 2.39, "In39–O117": 2.24, "Zn44–O104": 2.28, "Zn49–F272": 1.85, "Zn55–F271": 2.03}, "broken_bonds_angstrom": {"In22–O65": 3.16, "In37–O100": 2.95, "In39–O72": 3.22}}, {"eV_higher": 1.06, "net_spin_moment_mu_B": 0, "new_bonds_angstrom": {"In32–F271": 2.38, "In35–F271": 2.31, "In35–F272": 2.14, "Zn49–F272": 1.84, "Zn55–F271": 2.01}}]}}, "charges_tried_and_not_held_with_the_passivant": {"r²SCAN": {"+2": "a hole lay in the stack's own filled states, wholly or in part", "+1": "a hole lay in the stack's own filled states, wholly or in part"}}, "run_times": ["r²SCAN relaxation in our DFT code, 63 runs (269 to 271 atoms): 71 to 587 s each on 16 vCPUs (AMD EPYC, AMD EPYC 9755, AMD EPYC 9R45, Intel Xeon, Intel Xeon Platinum 8488C).", "search of the defect's forms with the learned potential PET-MAD, 6 runs (269 to 271 atoms): 216 to 718 s each on 16 vCPUs (AMD EPYC, Intel Xeon).", "r²SCAN single point with a search for lower states in our DFT code, 9 runs (269 to 271 atoms): 131 to 499 s each on 16 vCPUs (AMD EPYC, Intel Xeon).", "r²SCAN rough single points on the proposed forms in our DFT code, 14 runs (269 to 271 atoms): 70 to 535 s each on 16 vCPUs (AMD EPYC, Intel Xeon).", "relaxations with a learned potential, and not DFT, 12 runs (269 to 271 atoms): 9 to 19 s each on one shared H100.", "HSE06 relaxation in our DFT code, 3 runs (270 to 271 atoms): 19 to 38 s each on one H200.", "HSE06 single point with a search for lower states in our DFT code, 5 runs (269 to 271 atoms): 34 to 51 s each on one H200.", "HSE06 relaxation in our DFT code, 4 runs (269 to 271 atoms): 312 to 1,138 s each on 16 vCPUs (AMD EPYC, Intel Xeon).", "HSE06 relaxation in our DFT code, 2 runs (269 atoms): 319 to 614 s each on 32 vCPUs (AMD EPYC).", "HSE06 single point with a search for lower states in our DFT code, 2 runs (269 atoms): 37 to 38 s each on one H100.", "HSE06 single point with a search for lower states in our DFT code (271 atoms): 1,332 s on 32 vCPUs (Intel Xeon).", "HISS single point with a search for lower states in our DFT code, 2 runs (269 to 270 atoms): 62 to 63 s each on one H100.", "HISS single point with a search for lower states in our DFT code, 2 runs (269 atoms): 52 to 69 s each on one H200.", "TASK single point with a search for lower states in our DFT code, 4 runs (269 to 270 atoms): 129 to 217 s each on 16 vCPUs (AMD EPYC).", "HISS single point with a search for lower states in our DFT code (271 atoms): 759 s on 32 vCPUs (AMD EPYC).", "HSE06 relaxation in our DFT code, 3 runs (271 atoms): 21 to 40 s each on one H100."]}